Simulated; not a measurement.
{"formula": "Ca2Sc2Bi2S", "space_group": "I4/mmm", "property": "orbital make-up of the electronic states", "method": {"name": "r²SCAN+rVV10, with Löwdin's projections of the states", "program": "our DFT code", "known_error": "In our tests on 61 crystals, our DFT code and VASP agreed within 0.05 eV on a centre and 1 point on a share nine times in ten, but another choice of orbitals often changes a share by 10 to 60% of itself, and typically moves a centre by 0.1 eV, or by 0.3 for an early metal's d and 0.7 for a metal's p."}, "notes": ["Our DFT code projects the states on free atoms' orbitals, made orthogonal by Löwdin's method, and our own script averages over energy, so counts and shares are approximate.", "A shell's centre is the mean energy of the middle 80% of its filled states, over all its element's atoms, and its marks are the means around their 10% and 90% points. Its count includes its share of the bonds, so a formally empty shell has one too.", "Energies are from the Fermi level, and states are counted down to −17 eV. A shell may have gaps between its marks, so its centre is a mean and needn't be a level. Weight in a distant band can pull a mark far out, and the centre too.", "Densities of states are of both spins, and are converged to about 5%, except beside narrow peaks and in dips. Those at the Fermi level are averaged over about 0.1 eV, so beside a steep edge they take in its tail.", "The rest of the states lies in shells that aren't named, such as most elements' outer s, or in no orbital, as between the atoms. Most metals' empty p shells aren't projected on, so their neighbours' counts and shares take in part of that weight.", "The empty d shell of Ca is projected on for the shares, and not for the counts.", "The d shells of Ca and Sc are wide enough to take in part of the neighbours' states, so their weight in the filled states and at the Fermi level can be too high.", "These states are calculated without spin–orbit coupling, which would split Bi 6p."], "caution": "The crystal's structure or ground state is in some doubt; see the notes after the results.", "structure": {"cell": {"a": 4.837, "c": 16.301}, "sites": [["Ca", "4e", 0, 0, 0.1708], ["Sc", "4c", 0, 0.5, 0], ["Bi", "4e", 0, 0, 0.3684], ["S", "2a", 0, 0, 0]], "relaxed_in": "r²SCAN+rVV10", "starting_structure": "a calculated one from the Alexandria database"}, "values": {"filled_shells": {"Sc 3d": {"electrons_per_atom": 2.0, "centre_eV": -2.64, "lower_mark_eV": null, "upper_mark_eV": -0.1}, "Bi 6s": {"electrons_per_atom": 1.8, "centre_eV": -11.48, "lower_mark_eV": -11.7, "upper_mark_eV": -10.8}, "Bi 6p": {"electrons_per_atom": 4.5, "centre_eV": -2.95, "lower_mark_eV": -4.1, "upper_mark_eV": -2.0}, "S 3p": {"electrons_per_atom": 4.8, "centre_eV": -5.94, "lower_mark_eV": -6.7, "upper_mark_eV": -4.5}}, "states_at_the_fermi_level_per_eV_per_atom": 0.72, "mean_states_per_eV_per_atom_in_ranges_from_the_fermi_level": {"−1.5 to 0 eV": 0.2, "−0.3 to 0 eV": 0.58, "0 to 0.3 eV": 0.9, "0 to 1.5 eV": 0.94}, "shares_at_the_fermi_level_percent": {"Sc 3d": 64, "Ca 3d": 20, "Bi 6p": 4, "S 3p": 1, "Bi 6s": 1, "the rest": 11}, "states_at_the_fermi_level_per_eV_per_atom_of_its_element": {"Ca 3d": 0.51, "Sc 3d": 1.62, "Bi 6s": 0.014, "Bi 6p": 0.09, "S 3p": 0.056}}, "ground_state": {"method": "r²SCAN+rVV10", "program": "our DFT code", "energy_above_hull_meV_per_atom": 90, "magnetic_order": "ferromagnetic", "kind_of_order_is_decided_in_this_method": false}, "notes_on_the_results": {"notes": ["Part of Sc 3d lies far down, among the s bands, which pull its lower mark down to −8.2 eV, so that isn't given as a value.", "Within 1.5 eV of the Fermi level the density of states, per eV and atom and averaged over about 0.1 eV, is highest (1.28) at +0.35 eV. Within 1.5 eV of the Fermi level it is lowest (0.028) at −1.20 eV.", "The remaining notes are on the crystal's structure and ground state.", "The magnetic order is undecided, since the lowest states are too close to rank with confidence. DFT often gives a metal weak moments that the real one lacks, so this one's may not be real."]}, "run_times": {"this_property": ["Our DFT code, r²SCAN+rVV10 single point with density of states, 4 runs (7 atoms, 14×14×14 k-mesh for the density of states, spin-polarised): from 51 s (8×8×8 k-mesh) to 74 s (12×12×12 k-mesh) on 16 vCPUs (AMD EPYC), summing to 4.0 min.", "Of these, the runs added for the analysis of the shells (methods run: r²SCAN+rVV10) used 34 vCPU-minutes.", "Of these, the runs added for the analysis of the Fermi level (methods run: r²SCAN+rVV10) used 30 vCPU-minutes.", "A calculation may also rest on runs that weren't added for it."]}}